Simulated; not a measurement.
{"formula": "InGeF7", "space_group": "P2_1", "property": "piezoelectric response", "method": {"name": "r²SCAN, from the Berry phases and stresses of strained cells, the Born charges and the vibrations at Γ, at 0 K", "program": "dft", "known_error": "In our tests of r²SCAN on three crystals like wurtzite, d₃₃ was 2 to 20% from the measured one, and a soft crystal's coefficients, or those whose electrons' and atoms' parts largely cancel, can be much further off."}, "notes": ["The coefficients are the independent ones of one domain, in Voigt's notation, with x along a and y in the plane of a and b. e is for a held strain, and d for a free crystal. Both change sign in the inverted crystal.", "The remaining notes are on the crystal's structure and ground state.", "The gap of a halide in r²SCAN is typically 25 to 35% too narrow, by our tests."], "caution": "Some of these results are doubtful; see the notes after them.", "structure": {"cell": {"a": 5.518, "b": 5.256, "c": 7.898, "beta": 106.35}, "sites": [["In", "2a", 0.1353, 0, 0.2013], ["Ge", "2a", 0.3346, 0.0118, 0.7276], ["F", "2a", 0.0542, 0.209, 0.6897], ["F", "2a", 0.0547, 0.7069, 0.0152], ["F", "2a", 0.144, 0.727, 0.7075], ["F", "2a", 0.2837, 0.0098, 0.4925], ["F", "2a", 0.3962, 0.0305, 0.9561], ["F", "2a", 0.3806, 0.3248, 0.2533], ["F", "2a", 0.484, 0.8016, 0.273]], "relaxed_in": "r²SCAN", "starting_structure": "a guess, made by putting other elements into another crystal's structure, and relaxing or resizing it with learned potentials"}, "values": {"largest_longitudinal_e_C_per_m2": 0.26, "largest_longitudinal_d_pC_per_N": 1.5, "largest_shear_d_pC_per_N": 4.8, "size_of_hydrostatic_d_pC_per_N": 1.1, "largest_longitudinal_g_mV_m_per_N": 19.8, "largest_thickness_coupling_k2_percent": 1.2, "largest_shear_thickness_coupling_k2_percent": 2.0, "largest_clamped_film_e31f_C_per_m2": 0.31, "largest_harvesting_figure_GPa": 1.2, "e_C_per_m2": {"e14": 0.07, "e16": -0.31, "e21": 0.06, "e22": 0.02, "e23": 0.08, "e25": 0.0, "e34": 0.03, "e36": 0.24}, "d_pC_per_N": {"d14": 2.0, "d16": -3.7, "d21": 0.5, "d22": -0.1, "d23": 0.7, "d25": -0.8, "d34": 0.1, "d36": 2.7}, "elastic_constants_GPa": {"C11": 88.4, "C12": 38.6, "C13": 27.9, "C22": 101, "C23": 27.5, "C33": 119, "C44": 48.6, "C55": 15.7, "C66": 87.7, "C15": 4.9, "C25": 4.2, "C35": 16.6, "C46": 7.9}}, "ground_state": {"method": "r²SCAN", "program": "dft", "energy_above_hull_meV_per_atom": 0, "magnetic_order": "none"}, "notes_on_the_results": {"notes": ["The longitudinal e is largest in size along (x, y, z) = (−0.77, 0.57, 0.29), at −0.26 C/m². Of that, 0.00 comes from the electrons with the atoms held, and −0.26 from the atoms' shifts, to which the vibration at 171 cm⁻¹ (56% F and 41% In, by kinetic energy) gives −0.18.", "A plate's most nearly longitudinal thickness vibration has a coupling k² of up to 1.2%, with the plate's normal along (x, y, z) = (−0.86, 0.09, 0.50). Along it, the static permittivity with the cell held is 9.9, and the stiffness against stretching is 67 GPa. A shear thickness vibration's k² is up to 2.0%, with the normal along (x, y, z) = (−0.90, 0.00, 0.44). Its motion is along (x, y, z) = (0.00, 1.00, 0.00), with an e of 0.36 C/m² in size and a stiffness at zero field of 74.0 GPa. The static permittivity along that normal is 9.9.", "In a film that its substrate holds in the plane, the transverse coefficient e₃₁,f, which is the charge on its faces for a stretch in the plane, is up to 0.31 C/m² in size, with the film's normal along (x, y, z) = (−0.34, 0.13, 0.93). With that normal, e₃₁,f is +0.31 C/m² for a stretch along (x, y, z) = (0.69, 0.71, 0.15), against −0.24 for one across that. Of the +0.31, −0.01 comes from the electrons with the atoms held, and +0.32 from the atoms' shifts, to which the vibration at 90 cm⁻¹ (72% F, 17% In and 11% Ge, by kinetic energy) gives +0.17. The harvesting figure e₃₁,f²/ε is up to 1.2 GPa, with the normal along (x, y, z) = (−0.30, 0.11, 0.95), where the film's relative permittivity is 8.6.", "In size, the largest longitudinal d is 1.5 pC/N, along (x, y, z) = (−0.75, 0.59, 0.31). The largest voltage coefficient g of a plate with electrodes on its faces, which is d over the free crystal's permittivity, both along its normal, is 19.8 mV m/N, along (x, y, z) = (−0.73, 0.63, 0.25). The largest shear coefficient of any cut is 4.8 pC/N in size, with the field along (x, y, z) = (−0.90, 0.00, 0.43), and the shear in a plane that contains the field. The hydrostatic coefficient, which is the polarisation that an equal pressure on all sides gives, is 1.1 pC/N in size. For a field along the polar axis, in whichever sense gives the larger result, the least of the three principal strain coefficients is −0.1 pC/N. That is no further from zero than its error of 0.8 pC/N, so its sign isn't settled."]}, "run_times": {"this_property": ["r²SCAN DFPT Γ-point phonons, permittivity and Born charges with their ground state (18 atoms, 48 k-points, further k-points of its own for the field's response): 77 s on 16 vCPUs (AMD EPYC).", "r²SCAN single point with Berry-phase polarisation, 5 runs (18 atoms, 100 k-points): 28 to 34 s each on 4 vCPUs (Intel Xeon), summing to 2.6 min.", "r²SCAN single point with Berry-phase polarisation, 4 runs (18 atoms, 100 k-points): 8 to 12 s each on 16 vCPUs (AMD EPYC), summing to 41 s.", "Together these used 42 vCPU-minutes."]}}